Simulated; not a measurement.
{"formula": "Ag2ZnIn", "space_group": "P4mm", "property": "orbital make-up of the electronic states", "method": {"name": "r²SCAN, with Löwdin's projections of the states", "program": "our DFT code", "known_error": "In our tests on 61 crystals, our DFT code and VASP agreed within 0.05 eV on a centre and 1 point on a share nine times in ten, but another choice of orbitals often changes a share by 10 to 60% of itself, and typically moves a centre by 0.1 eV, or by 0.3 for an early metal's d and 0.7 for a metal's p."}, "notes": ["Our DFT code projects the states on free atoms' orbitals, made orthogonal by Löwdin's method, and our own script averages over energy, so counts and shares are approximate.", "A shell's centre is the mean energy of the middle 80% of its filled states, over all its element's atoms, and its marks are the means around their 10% and 90% points. Its count includes its share of the bonds, so a formally empty shell has one too.", "In our tests against measurement (in arXiv:1505.05245 and arXiv:2007.11150), r²SCAN put the d states of Zn and Cd 1.6 to 3.2 eV too high.", "Energies are from the Fermi level, and states are counted down to −12 eV, or −17 for Zn 3d, In 5s and In 5p. A shell may have gaps between its marks, so its centre is a mean and needn't be a level. Weight in a distant band can pull a mark far out, and the centre too.", "Densities of states are of both spins, and are converged to about 5%, except beside narrow peaks and in dips. Those at the Fermi level are averaged over about 0.1 eV, so beside a steep edge they take in its tail.", "These states are calculated without spin–orbit coupling, which would split In 5p."], "caution": "Some of these results are doubtful; see the notes after them.", "structure": {"cell": {"a": 3.506, "c": 5.904}, "sites": [["Ag", "1a", 0, 0, 0], ["Ag", "1b", 0.5, 0.5, 0.2555], ["Zn", "1a", 0, 0, 0.4623], ["In", "1b", 0.5, 0.5, 0.7438]], "relaxed_in": "r²SCAN", "starting_structure": "a calculated one from the Alexandria database"}, "values": {"filled_shells": {"Ag 4d": {"electrons_per_atom": 9.8, "centre_eV": -5.19, "lower_mark_eV": -6.3, "upper_mark_eV": -4.1}, "Zn 3d": {"electrons_per_atom": 10.0, "centre_eV": -7.68, "lower_mark_eV": -7.9, "upper_mark_eV": -7.2}, "In 5s": {"electrons_per_atom": 1.4, "centre_eV": -5.51, "lower_mark_eV": -8.9, "upper_mark_eV": -1.0}, "In 5p": {"electrons_per_atom": 2.6, "centre_eV": -3.54, "lower_mark_eV": -7.5, "upper_mark_eV": -0.6}}, "states_at_the_fermi_level_per_eV_per_atom": 0.26, "mean_states_per_eV_per_atom_in_ranges_from_the_fermi_level": {"−1.5 to 0 eV": 0.31, "−0.3 to 0 eV": 0.27, "0 to 0.3 eV": 0.25, "0 to 1.5 eV": 0.23}, "shares_at_the_fermi_level_percent": {"In 5p": 36, "In 5s": 10, "Ag 4d": 7, "Zn 3d": 1, "the rest": 46}, "states_at_the_fermi_level_per_eV_per_atom_of_its_element": {"Ag 4d": 0.037, "Zn 3d": 0.006, "In 5s": 0.1, "In 5p": 0.37}}, "ground_state": {"method": "r²SCAN", "program": "our DFT code", "energy_above_hull_meV_per_atom": 59, "magnetic_order": "none"}, "notes_on_the_results": {"notes": ["Within 1.5 eV of the Fermi level the density of states, per eV and atom and averaged over about 0.1 eV, is highest (0.33) at −1.15 eV. Within 1.5 eV of the Fermi level it is lowest (0.19) at +0.60 eV.", "The rest of the states lies in shells that aren't named, such as most elements' outer s, or in no orbital, as between the atoms. At the Fermi level it is so large that the named shells are a poor description. Most metals' empty p shells aren't projected on, so their neighbours' counts and shares take in part of that weight."]}, "run_times": {"this_property": ["Our DFT code, r²SCAN single point with density of states (4 atoms, 600 k-points, 3,971-point k-mesh for the density of states): 50 s on 4 vCPUs (Intel Xeon)."]}}